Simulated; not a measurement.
{"formula": "Zn2Ge2AsP3", "space_group": "C2", "property": "point defect", "of": {"defect": "interstitial H"}, "method": {"name": "HSE06 supercell at one k-point, with the atoms held where r²SCAN left them after a search in PBEsol, and corrected for its size", "program": "VASP 6.6.1, with our DFT code for the band gap and the permittivities, and pydefect 0.10.1 for the correction", "known_error": "Hydrogen's levels were 0.09 eV from measured ones on average in eight semiconductors."}, "notes": ["Charges from +1 to −1 were calculated, in a supercell of 48 atoms whose images lie 10.2 Å apart. There, at one mean-value k-point, away from Γ, VASP relaxed 13 defect structures with PBEsol, and then, with r²SCAN, the best at each charge that the defect held. A relaxation stops, often at its first step in the second functional, once it is predicted to gain under 4 meV more in the first or 8 meV in the second, and that gain is counted. One that runs out of steps may have up to 50 meV left. The size correction (after Kumagai and Oba) uses a static permittivity of 12.6 to 13.0 by axis.", "Only its likeliest places were calculated, so a lower one may have been missed. Only the nearest neighbours are listed, so longer bonds may be left out.", "The remaining notes are on the crystal's structure and ground state.", "The gap in r²SCAN is typically 20 to 30% too narrow, by our tests."], "values": {"host_band_gap_eV": 1.8, "stable_charges": [1, -1], "transition_levels": [{"charges": "+1/-1", "above_valence_band_eV": 1.15, "below_conduction_band_eV": 0.64}]}, "structure": {"cell": {"a": 12.142, "b": 5.493, "c": 5.511, "beta": 116.76}, "sites": [["Zn", "4c", 0.1291, 0, 0.8699], ["Ge", "4c", 0.1263, 0.5134, 0.381], ["As", "2a", 0, 0.2564, 0], ["P", "2b", 0, 0.7553, 0.5], ["P", "4c", 0.2501, 0.2594, 0.7441]], "relaxed_in": "r²SCAN", "starting_structure": "a calculated one from the Open Quantum Materials Database"}, "ground_state": {"method": "r²SCAN", "program": "our DFT code", "energy_above_hull_meV_per_atom": 4, "magnetic_order": "none"}, "notes_on_the_results": {"notes": ["VASP then ran HSE06 on two of the defect's structures and on the perfect cell, with the atoms held. Those are the states that were stable in r²SCAN or might become so, and the hybrid hasn't tested any other charge. The valence-band top is the perfect cell's highest level, moved by r²SCAN's step from its k-point to the true top, and the gap of 1.8 eV is HSE06's by our DFT code.", "As the Fermi level rises through the gap, the defect's charge goes from +1 to −1. (+1/−1) lies 1.15 eV above the valence-band top and 0.64 eV below the conduction-band bottom. It takes more than one electron at once (negative U), and there the charge 0 lies 0.61 eV higher by a hydrogen-like estimate.", "Counting from the valence-band top, the study from r²SCAN's energies, in the same gap, has (+1/−1) at 1.10 eV.", "At a charge of +1, it has 1 P at 1.42 Å. At a charge of −1, it has 1 Ge at 1.58 Å."]}, "run_times": {"this_property": ["Our DFT code, r²SCAN single point (8 atoms, 60 k-points): 5 s on 4 vCPUs (AMD EPYC 9R45).", "Our DFT code, HSE06 single point with band energies (8 atoms, 5×5×5 k-mesh, bands at 4 k-points): 97 s on 16 vCPUs (AMD EPYC).", "Our DFT code, r²SCAN single point with band energies (8 atoms, 128 k-points, bands at 4 k-points): 7 s on 4 vCPUs (AMD EPYC 9R45).", "Our DFT code, r²SCAN DFPT Γ-point phonons, permittivity and Born charges with their ground state (8 atoms, 96 k-points, 384-point k-mesh for the density and further k-points of its own for the field's response): 97 s on 16 vCPUs (AMD EPYC).", "pydefect, finite-size charge corrections, 15 runs: 1 to 3 s each on 4 vCPUs (AMD EPYC), summing to 30 s.", "Its runs, timed or not, include those on the perfect crystal, and the semilocal search for the defect's structures."]}}